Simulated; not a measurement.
{"formula": "MgVTeO6", "space_group": "P-31c", "property": "relaxed structure and formation energy", "method": {"name": "r²SCAN", "program": "dft", "known_error": "On oxides and halides in our tests, it missed measured formation enthalpies by 0.07 eV per atom and volumes by 1% on average. Its competing phases and elements may have used any of our builds. Put on one zero, their energies agreed within 0.13 meV per atom in nine of ten, but about one magnetic run in fifty ended in another state."}, "notes": ["A learned potential took the relaxation's first steps, and DFT finished it. No distortion of lower symmetry was looked for, except any that an order of spins or orbitals brings, so the crystal may be unstable against one.", "The values with spin–orbit coupling rest on a further run, with no atom moved and the spins started along c. All the others leave it out.", "The hull is built from a list of measured and predicted phases of these elements, in the same method. Most of those were relaxed by a learned potential and then loosely by DFT, which in a few left the potential's cell as it was.", "In our tests the cohesive energies of 22 transition metals missed by 0.4 eV per atom on average, and a compound carries its elements' errors in proportion.", "The formation energy is relative to hcp Mg, bcc V, trigonal Te and O₂ molecules.", "Our list of phases has no other structure of this formula, so none was compared.", "r²SCAN can choose the wrong magnetic order, or give one to a crystal that really has none."], "caution": "Some of these results are doubtful; see the notes after them.", "values": {"formation_energy_eV_per_atom": -2.026, "energy_above_hull_meV_per_atom": 81, "cohesive_energy_eV_per_atom": 4.88, "band_gap_eV": 0.73, "gap_is_direct": false, "least_direct_gap_eV": 0.76, "density_g_per_cm3": 5.0, "volume_Å3_per_atom": 11.03, "magnetic_order": "ferromagnetic", "kind_of_order_is_decided_in_this_method": false, "net_moment_μB_per_formula_unit": 1.0, "formation_energy_with_spin_orbit_eV_per_atom": -2.018, "band_gap_with_spin_orbit_eV": 0.73, "dimensions_of_bonding": 3, "is_polar": false, "nearest_neighbours_Å": {"Te–O": 1.93, "V–O": 1.93, "Mg–O": 2.16}, "neighbours": {"Mg": "6 O at 2.16 Å [MgO₆ octahedron]", "V": "6 O at 1.93 Å [VO₆ octahedron, angles 82 to 94°]", "Te": "6 O at 1.93 Å [TeO₆ octahedron, angles 82 to 94°]", "O": "1 Te at 1.93 Å, 1 V at 1.93 Å and 1 Mg at 2.16 Å"}, "shortest_distances_of_other_pairs_Å": {"Mg–V": 3.68}, "lowest_mixture_of_other_formulas": [{"formula": "MgV2Te2O10", "space_group": "P-1", "share_of_atoms": 0.417, "formation_energy_eV_per_atom": -2.031, "structure_is_by_analogy": true}, {"formula": "MgTeO4", "space_group": "P2/c", "share_of_atoms": 0.333, "formation_energy_eV_per_atom": -1.775, "structure_is_from": "the Materials Project"}, {"formula": "MgV2O6", "space_group": "C2/c", "share_of_atoms": 0.25, "formation_energy_eV_per_atom": -2.676, "structure_is_by_analogy": true}], "energy_above_that_mixture_meV_per_atom": 81}, "structure": {"cell": {"a": 5.038, "c": 9.031}, "sites": [["Mg", "2b", 0, 0, 0], ["V", "2c", "1/3", "2/3", 0.25], ["Te", "2d", "2/3", "1/3", 0.25], ["O", "12i", 0.0006, 0.3556, 0.6347]], "relaxed_in": "r²SCAN", "before_relaxation": {"source": "a calculated one from the Alexandria database", "space_group": "P-31c", "cell": {"a": 5.104, "c": 9.149}, "sites": [["Mg", "2b", 0, 0, 0], ["V", "2c", "1/3", "2/3", 0.25], ["Te", "2d", "2/3", "1/3", 0.25], ["O", "12i", 0.0007, 0.3531, 0.6348]]}}, "notes_on_the_results": {"notes": ["Through its 6 O, Mg shares corners with 6 V and 6 Te. Through its 6 O, V shares edges with 3 Te, and corners with 6 Mg. Through its 6 O, Te shares edges with 3 V, and corners with 6 Mg.", "The MgV₂O₆ in the mixture lies 13 meV per atom below a measured form, which is in space group C2/m (COD 1522587).", "The magnetic order is undecided, since the lowest states are too close to rank with confidence.", "The gap depends on the order: in r²SCAN and on the same k-points, another state, with opposed spins and no net moment, has a gap that is 0.05 eV wider.", "A distortion to a lower symmetry strains the crystal by up to 2.0% and shifts atoms by up to 0.05 Å, which is averaged out in the structure that is given. Before that averaging, V has 6 O (2 at 1.88, 2 at 1.90 and 2 at 2.03 Å).", "The band gap is indirect, from a point near k = (0.65, −0.32, 0.18) to a point near k = (0.17, 0, 0). Both edges of the gap belong to the majority spin. The least direct gap within one spin lies at a point near k = (0.24, 0, 0). Here k is in the reciprocal axes of the conventional cell.", "Without a U, the gap in r²SCAN of a compound with moments on an open d shell can be several times too narrow."]}, "run_times": {"relaxation_and_ground_state": ["The learned potential PET-OMat, first guess at the structure, which DFT may not use (18 atoms): 10 s on 4 vCPUs (AMD EPYC).", "r²SCAN single point (18 atoms, 48 k-points, spin-polarised): 80 s on 4 vCPUs (AMD EPYC).", "r²SCAN single point, 2 runs (18 atoms, spin-polarised, light settings): 23 s (192 k-points) and 26 s (196 k-points) on 16 vCPUs (AMD EPYC).", "r²SCAN relaxation, 3 runs (spin-polarised): from 20 s (18 atoms, 96 k-points, 10 steps) to 1.7 min (36 atoms, 48 k-points, 13 steps) on 16 vCPUs (AMD EPYC), summing to 2.4 min.", "r²SCAN single point, 2 runs (18 atoms, light settings): 10 s (196 k-points) and 21 s (144 k-points, spin-polarised) on 4 vCPUs (AMD EPYC).", "r²SCAN single point, 19 runs (spin-polarised): from 8 s (18 atoms, 196 k-points, light settings) to 44 s (36 atoms, 112 k-points) on 16 vCPUs (AMD EPYC), summing to 5.3 min.", "r²SCAN single point with band energies, 3 runs (18 atoms, spin-polarised): from 10 s (60 k-points, bands at 20 k-points) to 27 s (180 k-points, bands at 190 k-points) on 16 vCPUs (AMD EPYC), summing to 55 s.", "r²SCAN+SOC single point with band energies (18 atoms, 60 k-points, bands at 20 k-points): 22 s on 16 vCPUs (AMD EPYC).", "Together these used 2.7 vCPU-hours."]}}